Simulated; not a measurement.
{"formula": "Ho2ReC2", "space_group": "Pnma", "property": "plasma frequency and Fermi velocity", "method": {"name": "r²SCAN", "program": "Our DFT code and BoltzTraP2 26.3.1", "known_error": "In our tests on 28 metals, its plasma frequencies missed the measured ones by 13% in the median and were mostly too high, most of all in the magnets Fe and FeSn, at 1.7 and 2.6 times the measured."}, "notes": ["BoltzTraP2 interpolated the bands from 1988 irreducible k-points. The sums over the Fermi surface are at 300 K, without spin–orbit coupling. The plasma frequency is Drude's, unscreened. All electrons are taken to have one mean free path λ, which isn't calculated. Correlations that make electrons heavier are left out.", "The remaining notes are on the crystal's structure and ground state.", "Ho is calculated as trivalent, with its 4f electrons held in the core, so their moment and levels are left out. Its PAW file is pslibrary's, regenerated with an added f projector that was set by agreement with VASP.", "The ground state's values with spin–orbit coupling are our DFT code's without it, plus the changes that VASP finds in r²SCAN, since our DFT code can't add it with our PAW files that hold 4f electrons in the core."], "structure": {"cell": {"a": 6.526, "b": 5.073, "c": 9.798}, "sites": [["Ho", "4c", 0.0334, 0.25, 0.216], ["Ho", "4c", 0.1793, 0.25, 0.5565], ["Re", "4c", 0.2202, 0.25, 0.8662], ["C", "4c", 0.3225, 0.25, 0.049], ["C", "4c", 0.4528, 0.25, 0.7409]], "relaxed_in": "r²SCAN", "starting_structure": "a calculated one from the Materials Project"}, "values": {"plasma_frequency_eV": 2.58, "rms_fermi_velocity_1e5_m_per_s": 3.21, "resistivity_times_mean_free_path_1e-16_ohm_m2": 26.7, "lowest_plasma_frequency_eV": 2.28, "highest_plasma_frequency_eV": 2.85, "resistivity_times_mean_free_path_along_best_axis_1e-16_ohm_m2": 21.0, "resistivity_times_mean_free_path_along_worst_axis_1e-16_ohm_m2": 32.0}, "ground_state": {"method": "r²SCAN", "program": "our DFT code", "energy_above_hull_meV_per_atom": 0, "magnetic_order_without_4f_moments": "none"}, "notes_on_the_results": {"notes": ["The plasma frequency is 2.85 eV along a, 2.57 along b and 2.28 along c, with a root mean square of 2.58. On their own k-mesh, these sums have 0.40 states per eV and atom at the Fermi level.", "The resistivity times λ is 21.0 × 10⁻¹⁶ Ω m² along a, 29.9 along b and 32.0 along c, with a harmonic mean of 26.7."]}, "run_times": {"this_property": ["Our DFT code, r²SCAN single point with band energies, 10 runs (20 atoms, 140 k-points): from 15 s (bands at 54 k-points) to 84 s (bands at 994 k-points) on 16 vCPUs (AMD EPYC), summing to 6.9 min.", "BoltzTraP2, band interpolation and Boltzmann transport, 5 runs (20 atoms, 7 bands): from 2 s (54 irreducible k-points) to 27 s (1,988 irreducible k-points) on 4 vCPUs (AMD EPYC), summing to 43 s.", "Together these used 1.9 vCPU-hours."]}}